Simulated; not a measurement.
{"formula": "NiTe2", "space_group": "P-3m1", "property": "electron–phonon coupling and superconductivity", "method": {"name": "Harmonic phonons and their coupling to the electrons by linear response in PBEsol, with spin–orbit coupling, and then the isotropic Eliashberg equations, with an assumed μ* of 0.13, the conventional value (arXiv:cond-mat/9604124), which we take at the phonons' root mean square energy", "program": "dft", "known_error": "In our tests on 11 heavy superconductors it gave 0.4 to 3.4 times the measured transition temperatures, and typically 0.8 times."}, "notes": ["The mesh of phonons stands for a supercell 12 Å wide. The electrons' smearing of 0.4 eV, with which the phonons were calculated, can hide a weak charge-density wave. For the sums over the Fermi surface, the phonons and their coupling were interpolated onto a much denser mesh.", "In our test, V and two compounds of Ni got three to five times their measured transitions, and other crystals that are rich in V, Cr or Ni may too.", "A transition temperature of zero means that none was found down to 0.1 K.", "Our own script gets the gap at 0 K, which is Δ and not 2Δ, from the isotropic transition by Mitrović's fit, the coherence length from that gap, and the penetration depth from λ and the plasma energy, as means over directions for a crystal without defects.", "It's in PBEsol since we don't run r²SCAN's linear response with spin–orbit coupling."], "caution": "Some of these results are doubtful; see the notes after them.", "structure": {"cell": {"a": 3.85, "c": 5.288}, "sites": [["Ni", "1a", 0, 0, 0], ["Te", "2d", "1/3", "2/3", 0.2459]], "relaxed_in": "r²SCAN+rVV10", "starting_structure": "a measured one from the Crystallography Open Database"}, "values": {"electron_phonon_coupling_lambda": 0.41, "lambda_by_the_element_that_moves": {"Ni": 0.07, "Te": 0.34}, "three_lowest_branches_share_of_lambda_percent": 52, "most_strongly_coupled_share_of_the_zone_that_gives_half_of_lambda_percent": 40, "superconducting_temperature_K": 0.26, "superconducting_temperature_at_other_mu_star_K": {"0.10": 0.58, "0.16": 0}, "superconducting_temperature_anisotropic_K": 0.35, "superconducting_temperature_by_mcmillans_formula_K": 0.3, "superconducting_temperature_by_allen_and_dynes_formula_K": 0.3, "superconducting_gap_meV": 0.039, "london_penetration_depth_nm": 46, "coherence_length_nm": 2500, "sommerfeld_coefficient_with_phonon_enhancement_mJ_per_K2_per_mol_of_formula_units": 5.0, "states_of_both_spins_at_fermi_level_per_eV_per_atom": 0.51, "plasma_energy_eV": 5.0, "root_mean_square_fermi_speed_1e6_m_per_s": 0.65, "coupling_weighted_logarithmic_mean_phonon_energy_meV": 12, "coupling_weighted_root_mean_square_phonon_energy_meV": 14, "lambda_times_mean_square_phonon_energy_meV2": 80, "phonon_energy_below_which_half_of_lambda_lies_meV": 12, "highest_phonon_energy_meV": 28}, "measured": ["The measured Sommerfeld coefficient is 5.71 mJ/K² per mole of formula units, at low temperatures, from the heat capacity, on a single crystal (Xu et al., arXiv:1808.07610, 2018).", "Another published value of the Sommerfeld coefficient is 4.59 mJ/K² per mole of formula units, from the low-temperature heat capacity, on a single crystal (Mandal and Singh, arXiv:2009.08690, 2020).", "A measured coefficient includes the enhancement of the electrons' mass by phonons and by spin fluctuations.", "Measured: Sommerfeld coefficient 1.53 mJ/(K² mol of atoms) (from the low-temperature heat capacity, on a single crystal).", "Measured: Sommerfeld coefficient 1.9 mJ/(K² mol of atoms) (at low temperatures, from the heat capacity, on a single crystal)."], "ground_state": {"method": "r²SCAN+rVV10", "program": "dft", "energy_above_hull_meV_per_atom": 0, "magnetic_order": "none"}, "notes_on_the_results": {"notes": ["The values aren't for the structure given, but for the one to which it relaxes again in PBEsol without dispersion forces or spin–orbit coupling, where its volume is 3.7% smaller and its cell's proportions change by 3%.", "The anisotropic transition temperature is from equations that let the gap vary over the Fermi surface, and follow the density of states away from the Fermi level. At a quarter of that temperature, the middle 90% of the states at the Fermi level have gaps of 0.030 to 0.070 meV, a spread of 82% of their mean. With a transition under 1 K, that spread is unsure, and isn't among the values.", "With an eighth of the points on the mesh for the Fermi surface, λ comes out 1% higher, and the transition within 0.1 K. The full mesh's density of states is within 3% of the converged one. The phonons' own mesh wasn't refined. At q = (0.5, 0, 0) and q = (0.5, 0, 0.5) in the reciprocal axes of the cell that is given, where a distortion would double the primitive cell, the phonons are merely interpolated, so an instability there could be missed."]}, "run_times": {"this_property": ["PBEsol single point (3 atoms, 144 k-points): 4 s on 4 vCPUs (AMD EPYC).", "PBEsol relaxation (3 atoms, 700 k-points, 7 steps): 10 s on 4 vCPUs (AMD EPYC).", "PBEsol relaxation (3 atoms, 3,757 k-points, 5 steps): 8 s on 16 vCPUs (AMD EPYC).", "PBEsol+SOC DFPT electron–phonon coupling with its ground state, Boltzmann resistivity and Eliashberg equations (3 atoms, 486 k-points, 18-point q-mesh, 18,000-point fine k- and q-mesh): 17 min on 60 vCPUs (AMD EPYC).", "Together these used 17 vCPU-hours."]}}